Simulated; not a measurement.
{"guest": "Ag", "face": "Ni(100)", "about": "Ag in place of Ni, from the face inwards. That bears on whether it gathers at the face of a growing film of Ni, or is buried in it.", "method": "Plane-wave PAW DFT in VASP 6.6.1, with its usual datasets at 450 eV. rev-vdW-DF2 made the structures, from the proposals of the learned potential PET-MAD. RPBE, BEEF-vdW and r²SCAN+rVV10 are single points on those, with all lengths scaled to each one's own lattice. The face is an ideal one, in a small cell with no other defect, and energies are electronic unless they say otherwise. The slab is Ni63, 10.4 Å thick with its lowest 18 atoms held, in a cell of 0.55 nm² by 24 Å. Its k-mesh is 3×3 for structures and 5×5 for energies, which are extrapolated from a Gaussian smearing of 0.2 eV, and have a dipole correction. The slab is a ferromagnet in every run, and rev-vdW-DF2's nonlocal term has its form for spin. Against rev-vdW-DF2's, lengths are +1.8% in RPBE, +1.2% in BEEF-vdW, -0.6% in r²SCAN+rVV10. The guest is counted from solid Ag, and the atom that it replaces from ferromagnetic solid Ni.", "search": "One Ni atom was replaced in each of 4 of its planes. At each site, PET-MAD relaxed 32 starts up to 1.5 Å off the site, and DFT the lowest one or two that stayed within 2.4 Å of it and left the other atoms on theirs. Any structure in which whole planes of the film had slid was set aside, even if lower, since these values are for the unfaulted film. The guest may be lower between the atoms, on top of the face, or where a neighbour has filled the site, none of which is sought here, and nor is any barrier.", "known_errors": ["Our check against measurements, mostly quoted ones, had only lone atoms in pure metals, with no halogen and only two on a lattice site. It added the interstitials' zero-point energies. For the deepest H's energy against the enthalpy of solution in the bulk, in 14 cases (H), rev-vdW-DF2 was off by a mean 0.11 eV (24% of their mean size), and by 21% in the changes between them, which met our mark. The first figure is 42% in RPBE, 52% in BEEF-vdW and 23% in r²SCAN+rVV10. For the face's state against the deepest, beside the enthalpy of segregation, in 15 cases (C, S, Si and H), rev-vdW-DF2 was off by a mean 0.29 eV (23% of their mean size), and by 56% in the changes between them, which missed our mark. The first figure is 25% in RPBE, 25% in BEEF-vdW and 30% in r²SCAN+rVV10. Those on a lattice site were off by 0.70 eV (50%) and 0.75 eV (79%), against measurements that we had marked beforehand as weak.", "In random samples, the differences between a case's states and tops moved by a mean 0.01 eV (1% of their mean size) and at most 0.10 eV, in 174 cases, with two more k-points each way in rev-vdW-DF2. Lone atoms' formation energies then moved by a mean 0.01 eV (1% of their mean size) and at most 0.14 eV, in 171 cases. The Bader charges' grid wasn't tested.", "Our DFT code, a second code with its own datasets, differed on the energies between states and tops by a mean 0.02 eV (1% of their mean size) and at most 0.14 eV, in 122 cases, and in r²SCAN+rVV10 by a mean 0.02 eV (1% of their mean size) and at most 0.15 eV, in 122 cases. It didn't repeat the formation energies.", "On lattice sites, a larger slab moved those differences in rev-vdW-DF2 by a mean 0.11 eV (13% of their mean size) and at most 0.53 eV, in 18 cases, and the formation energies by a mean 0.09 eV (5% of their mean size) and at most 0.59 eV, in 20 cases.", "Between the atoms, a larger slab moved those differences in rev-vdW-DF2 by a mean 0.08 eV (4% of their mean size) and at most 0.37 eV, in 9 cases, and the formation energies by a mean 0.05 eV (4% of their mean size) and at most 0.20 eV, in 9 cases.", "With three times the starts, on the same potential, 1 of 119 states and 1 of 15 tops were new or over 0.05 eV lower."], "sites": [{"site_under_the_outermost_atoms_Å": 0.0, "the_guest_lies": "in the site", "formation_energy_eV": {"rev-vdW-DF2": -0.18, "RPBE": -0.17, "BEEF-vdW": -0.15, "r²SCAN+rVV10": -0.15, "range": "0.03 eV, 18% of their mean size", "signs": "agree"}, "energy_over_that_at_5.2_Å_eV": {"rev-vdW-DF2": -1.28, "RPBE": -1.28, "BEEF-vdW": -1.32, "r²SCAN+rVV10": -1.43, "range": "0.15 eV, 11% of their mean size", "signs": "agree"}, "in_rev-vdW-DF2": {"move_off_the_site_Å": 0.48, "height_over_the_clean_face's_outermost_atoms_Å": 0.48, "nearest_neighbours_Å": {"Ni": [2.58, 2.58, 2.58, 2.58, 2.76, 2.76, 2.76, 2.76]}, "bader_charge_e": -0.07, "largest_move_of_a_film_atom_Å": 0.06, "change_of_the_cell's_moment_μB": -1.0, "it_and_its_neighbours_Å": "Ag 0.00 0.00 0.48; Ni 2.53 0.00 -0.01; Ni 0.00 2.53 -0.01; Ni -2.53 0.00 -0.01; Ni 0.00 -2.53 -0.01; Ni -1.23 1.23 -1.67; Ni 1.23 1.23 -1.67; Ni -1.23 -1.23 -1.67; Ni 1.23 -1.23 -1.67"}}, {"site_under_the_outermost_atoms_Å": 1.7, "the_guest_lies": "in the site", "formation_energy_eV": {"rev-vdW-DF2": 1.21, "RPBE": 1.22, "BEEF-vdW": 1.27, "r²SCAN+rVV10": 1.39, "range": "0.18 eV, 14% of their mean size", "signs": "agree"}, "energy_over_that_at_5.2_Å_eV": {"rev-vdW-DF2": 0.11, "RPBE": 0.12, "BEEF-vdW": 0.1, "r²SCAN+rVV10": 0.11, "range": "0.02 eV, 18% of their mean size", "signs": "agree"}, "in_rev-vdW-DF2": {"move_off_the_site_Å": 0.06, "height_over_the_clean_face's_outermost_atoms_Å": -1.63, "nearest_neighbours_Å": {"Ni": [2.51, 2.51, 2.51, 2.51, 2.54, 2.54, 2.54, 2.54, 2.56, 2.56, 2.56, 2.56]}, "bader_charge_e": -0.14, "largest_move_of_a_film_atom_Å": 0.15, "change_of_the_cell's_moment_μB": -0.9, "it_and_its_neighbours_Å": "Ag 0.00 0.00 -1.63; Ni 0.00 2.51 -1.64; Ni -2.51 0.00 -1.64; Ni 2.51 0.00 -1.65; Ni 0.00 -2.51 -1.64; Ni 1.29 1.29 0.13; Ni -1.29 1.29 0.13; Ni 1.29 -1.29 0.13; Ni -1.29 -1.29 0.13; Ni 1.26 1.26 -3.48; Ni -1.26 1.26 -3.48; Ni 1.26 -1.26 -3.48; Ni -1.26 -1.26 -3.48"}}, {"site_under_the_outermost_atoms_Å": 3.4, "the_guest_lies": "in the site", "formation_energy_eV": {"rev-vdW-DF2": 1.1, "RPBE": 1.11, "BEEF-vdW": 1.17, "r²SCAN+rVV10": 1.25, "range": "0.15 eV, 13% of their mean size", "signs": "agree"}, "energy_over_that_at_5.2_Å_eV": {"rev-vdW-DF2": 0.0, "RPBE": 0.0, "BEEF-vdW": 0.0, "r²SCAN+rVV10": -0.03, "range": "0.03 eV, of values near zero", "signs": "too near zero to tell"}, "in_rev-vdW-DF2": {"move_off_the_site_Å": 0.06, "height_over_the_clean_face's_outermost_atoms_Å": -3.39, "nearest_neighbours_Å": {"Ni": [2.52, 2.52, 2.52, 2.52, 2.56, 2.56, 2.56, 2.56, 2.56, 2.56, 2.56, 2.56]}, "bader_charge_e": -0.16, "largest_move_of_a_film_atom_Å": 0.14, "change_of_the_cell's_moment_μB": -0.8, "it_and_its_neighbours_Å": "Ag 0.00 0.00 -3.39; Ni 2.52 0.00 -3.40; Ni 0.00 2.52 -3.40; Ni -2.52 0.00 -3.40; Ni 0.00 -2.52 -3.40; Ni 1.26 1.26 -5.22; Ni 1.26 -1.27 -5.22; Ni -1.27 1.26 -5.22; Ni -1.27 -1.27 -5.22; Ni 1.27 1.27 -1.56; Ni 1.27 -1.27 -1.56; Ni -1.27 1.27 -1.56; Ni -1.27 -1.27 -1.56"}}, {"site_under_the_outermost_atoms_Å": 5.2, "the_guest_lies": "in the site", "formation_energy_eV": {"rev-vdW-DF2": 1.1, "RPBE": 1.11, "BEEF-vdW": 1.16, "r²SCAN+rVV10": 1.28, "range": "0.18 eV, 15% of their mean size", "signs": "agree"}, "in_rev-vdW-DF2": {"move_off_the_site_Å": 0.05, "height_over_the_clean_face's_outermost_atoms_Å": -5.14, "nearest_neighbours_Å": {"Ni": [2.52, 2.52, 2.52, 2.52, 2.55, 2.55, 2.55, 2.55, 2.55, 2.55, 2.55, 2.55]}, "bader_charge_e": -0.16, "largest_move_of_a_film_atom_Å": 0.13, "change_of_the_cell's_moment_μB": -0.9, "it_and_its_neighbours_Å": "Ag 0.00 0.00 -5.14; Ni -2.52 0.00 -5.15; Ni 0.00 -2.52 -5.15; Ni 0.00 2.52 -5.15; Ni 2.52 0.00 -5.15; Ni -1.27 1.27 -3.33; Ni -1.27 -1.27 -3.33; Ni 1.27 1.27 -3.33; Ni 1.27 -1.27 -3.33; Ni -1.26 1.26 -6.97; Ni -1.26 -1.26 -6.97; Ni 1.26 1.26 -6.97; Ni 1.26 -1.26 -6.97"}}], "run_times": ["rev-vdW-DF2 single points on a crystal at several volumes in VASP, 2 runs (1 atoms): 347 to 356 s each on 16 vCPUs (AMD EPYC).", "RPBE single points on a crystal at several volumes in VASP, 2 runs (1 atoms): 27 to 41 s each on 16 vCPUs (AMD EPYC).", "BEEF-vdW single points on a crystal at several volumes in VASP, 2 runs (1 atoms): 380 to 414 s each on 16 vCPUs (AMD EPYC).", "r²SCAN+rVV10 single points on a crystal at several volumes in VASP, 2 runs (1 atoms): 106 to 118 s each on 16 vCPUs (AMD EPYC).", "a search with the learned potential PET-MAD, 5 runs (63 atoms): 42 to 90 s each on 16 vCPUs (AMD EPYC, Intel Xeon).", "rev-vdW-DF2 relaxation of a slab in VASP, with the learned potential PET-MAD choosing the steps, 8 runs (63 atoms): 2,555 to 3,879 s each on 16 vCPUs (AMD EPYC, Intel Xeon).", "rev-vdW-DF2 single point on a slab in VASP, with Bader's charges by critic2, 5 runs (63 atoms): 3,148 to 4,726 s each on 16 vCPUs (AMD EPYC).", "RPBE, BEEF-vdW and r²SCAN+rVV10 single points on a slab in VASP, 5 runs (63 atoms): 10,967 to 22,336 s each on 16 vCPUs (AMD EPYC, Intel Xeon)."]}